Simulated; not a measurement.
{"formula": "K2TlNpS4", "space_group": "P2/m", "property": "orbital make-up of the electronic states", "method": {"name": "r²SCAN+rVV10, with Löwdin's projections of the states", "program": "our DFT code", "known_error": "In our tests on 61 crystals, our DFT code and VASP agreed within 0.05 eV on a centre and 1 point on a share nine times in ten, but another choice of orbitals often changes a share by 10 to 60% of itself, and typically moves a centre by 0.1 eV, or by 0.3 for an early metal's d and 0.7 for a metal's p."}, "notes": ["Our DFT code projects the states on free atoms' orbitals, made orthogonal by Löwdin's method, and our own script averages over energy, so counts and shares are approximate.", "A shell's centre is the mean energy of the middle 80% of its filled states, over all its element's atoms, and its marks are the means around their 10% and 90% points. Its count includes its share of the bonds, so a formally empty shell has one too.", "Energies are from the valence-band top, and states are counted down to −12 eV, or −17 for K 3p, Tl 6s, Tl 6p, Np 6d and S 3p. A shell may have gaps between its marks, so its centre is a mean and needn't be a level. Weight in a distant band can pull a mark far out, and the centre too.", "In reality the 5f states of Np are much changed by spin–orbit coupling and by correlation, which are left out, so their figures are only a rough guide.", "The shares of the highest filled and the lowest empty state are means over any states that are degenerate with them. Those within 0.3 eV can differ, since a flatter band nearby can outweigh that state.", "The rest of the states lies in shells that aren't named, such as most elements' outer s, or in no orbital, as between the atoms. Most metals' empty p shells aren't projected on, so their neighbours' counts and shares take in part of that weight.", "The d shell of Np is wide enough to take in part of the neighbours' states, so its weight in the filled states can be too high.", "These states are calculated without spin–orbit coupling, which would split Tl 6p.", "The remaining notes are on the crystal's structure and ground state.", "A partly filled 5f shell has several states in r²SCAN, and a calculation can end in one that is up to 0.1 eV per atom above the lowest, with another gap and another ranking of the magnetic orders.", "The ground state's moments on neptunium are the spins alone, without the orbital moments that spin–orbit coupling brings. The real moments on neptunium, and their order, may be quite different, or they may vanish.", "r²SCAN puts the filled 5f levels of neptunium too high and the empty ones too low, so the real gap may be much wider than r²SCAN's.", "r²SCAN+rVV10 can choose the wrong magnetic order, or give one to a crystal that really has none."], "structure": {"cell": {"a": 7.484, "b": 4.121, "c": 7.486, "beta": 108.42}, "sites": [["K", "1a", 0, 0, 0], ["K", "1f", 0, 0.5, 0.5], ["Tl", "1e", 0.5, 0.5, 0], ["Np", "1g", 0.5, 0, 0.5], ["S", "2m", 0.2967, 0, 0.7168], ["S", "2n", 0.2945, 0.5, 0.2904]], "relaxed_in": "r²SCAN+rVV10", "starting_structure": "a calculated one from the Alexandria database"}, "values": {"filled_shells": {"K 3p": {"electrons_per_atom": 6.0, "centre_eV": -13.54, "lower_mark_eV": -14.0, "upper_mark_eV": -12.8}, "Tl 6s": {"electrons_per_atom": 1.8, "centre_eV": -3.91, "lower_mark_eV": -5.9, "upper_mark_eV": -0.3}, "Tl 6p": {"electrons_per_atom": 1.1, "centre_eV": null, "lower_mark_eV": null, "upper_mark_eV": -1.5}, "Np 6d": {"electrons_per_atom": 2.4, "centre_eV": null, "lower_mark_eV": null, "upper_mark_eV": -1.3}, "Np 5f": {"electrons_per_atom": 3.9, "centre_eV": -1.04, "lower_mark_eV": -2.1, "upper_mark_eV": -0.3}, "S 3p": {"electrons_per_atom": 4.6, "centre_eV": -2.08, "lower_mark_eV": -3.5, "upper_mark_eV": -1.0}}, "shares_within_0.3_eV_of_the_valence_band_top_percent": {"Np 5f": 40, "S 3p": 33, "Tl 6s": 19, "Np 6d": 5, "the rest": 3}, "shares_within_0.3_eV_of_the_conduction_band_bottom_percent": {"Np 5f": 55, "S 3p": 34, "Tl 6s": 4, "Np 6d": 3, "Tl 6p": 1, "the rest": 3}, "shares_of_the_highest_filled_state_percent": {"S 3p": 48, "Tl 6s": 31, "Np 5f": 8, "Np 6d": 8, "Tl 6p": 1, "the rest": 5}, "shares_of_the_lowest_empty_state_percent": {"Np 5f": 62, "S 3p": 33, "Tl 6p": 1, "the rest": 4}}, "ground_state": {"method": "r²SCAN+rVV10", "program": "our DFT code", "energy_above_hull_meV_per_atom": 76, "magnetic_order": "antiferromagnetic"}, "notes_on_the_results": {"notes": ["Part of Tl 6p lies far down, among the s bands, which pull its lower mark down to −12.0 eV, and can pull its centre too, which comes out at −4.39 eV, so neither is given as a value.", "Part of Np 6d lies far down, among the s bands, which pull its lower mark down to −12.0 eV, and can pull its centre too, which comes out at −4.30 eV, so neither is given as a value.", "The highest energy at which K 3p holds most of the states is −12.91 eV, and the next band begins 0.25 eV above that."]}, "run_times": {"this_property": ["Our DFT code, r²SCAN+rVV10 single point with density of states (16 atoms, 84 k-points, 448-point k-mesh for the density of states, spin-polarised): 41 s on 16 vCPUs (AMD EPYC)."]}}